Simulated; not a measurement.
{"material": "an amorphous solid of 53.5% N, 46.5% Si by atoms, at 2.68 g/cm³", "nominal_atomic_percent": {"N": 53.5, "Si": 46.5}, "how_its_cells_were_made": "Learned potentials (NEPs) cooled 6 melts of about 101 atoms (starting temperature 4300 to 5100 K) at 7.7 to 30 K/ps, at the stated density. Of several coolings of each, the amorphous one of lowest energy was annealed by the learned potential PET-MAD. The amorphous ones were 4 from NEP89 and 2 from the NEP fitted to PBEsol. VASP, in r²SCAN+rVV10 without spin, then relaxed each glass's atoms at 0 K. Springs hindered gas molecules from forming while it was hot. The density is an input. So fast a quench leaves far more dangling bonds than a real film has, and the composition may really crystallise or unmix.", "cell": "Number 6 of 6. One cell's values scatter about the glass's.", "atoms_in_the_cell": {"N": 54, "Si": 47}, "structure": {"method": "A learned potential's quench, last relaxed in r²SCAN+rVV10 by our DFT code.", "cubic_cell_side_angstrom": 10.876, "positions_angstrom": {"N": [[0.5, 5.39, 9.85], [10.62, 7.31, 0.83], [10.37, 3.24, 3.24], [8.53, 10.39, 5.4], [6.1, 0.96, 6.34], [6.81, 7.23, 9.09], [6.25, 1.22, 9.52], [10.5, 9.95, 7.1], [10.7, 0.65, 9.1], [6.49, 9.96, 0.67], [5.09, 9.69, 9.12], [4.02, 7.47, 7.94], [1.52, 1.26, 7.05], [8.02, 9.94, 9.01], [8.4, 1.53, 7.69], [3.02, 4.47, 0.17], [4.07, 4.71, 2.54], [10.68, 1.11, 4.81], [0.58, 7.84, 3.44], [9.91, 7.71, 8.75], [2.82, 9.83, 0.22], [6.9, 7.95, 4.74], [0.91, 1.05, 1.62], [3.52, 1.15, 9.22], [8.75, 5.47, 0.02], [3.74, 2.68, 6.85], [2.55, 7.06, 1.5], [7.57, 7.51, 0.68], [7.85, 2.24, 4.56], [10.2, 3.15, 6.1], [3.02, 5.42, 6.07], [5.84, 5.16, 0.16], [10.57, 3.07, 0.32], [6.3, 3.6, 2.53], [3.51, 0.49, 5.03], [7.25, 5.1, 4.68], [1.9, 7.61, 9.77], [1.59, 3.01, 9.05], [0.3, 5.64, 4.91], [6.37, 10.74, 3.78], [9.78, 3.38, 8.96], [5.6, 5.21, 6.96], [6.13, 6.57, 2.47], [1.25, 5.19, 2.44], [2.31, 9.79, 8.27], [4.84, 3.04, 4.65], [5.21, 8.97, 2.53], [1.82, 3.3, 4.84], [7.89, 4.34, 7.35], [4.72, 7.7, 10.85], [8.95, 6.69, 3.06], [1.26, 7.46, 6.99], [3.51, 4.91, 8.74], [9.64, 7.7, 5.73]], "Si": [[10.2, 7.0, 4.26], [7.29, 0.58, 5.04], [5.2, 7.96, 9.2], [0.95, 6.92, 2.04], [2.67, 2.1, 8.07], [6.0, 8.14, 1.23], [0.09, 2.31, 9.62], [7.2, 5.57, 6.37], [4.77, 1.94, 10.22], [4.67, 4.31, 10.01], [9.0, 6.81, 1.26], [2.78, 5.29, 1.61], [3.47, 9.75, 4.83], [2.18, 10.83, 1.64], [6.27, 3.98, 8.1], [9.11, 3.17, 7.44], [6.66, 1.7, 7.85], [2.41, 8.07, 8.2], [4.1, 5.8, 7.44], [1.23, 9.44, 3.79], [9.96, 4.44, 10.27], [9.19, 0.15, 8.3], [6.78, 3.55, 4.15], [0.26, 7.07, 10.02], [2.05, 4.57, 9.66], [0.79, 2.15, 5.78], [7.91, 7.81, 6.17], [6.51, 10.44, 9.9], [10.5, 8.14, 7.16], [5.73, 9.12, 4.16], [7.17, 6.16, 10.51], [4.17, 1.25, 1.6], [0.75, 4.32, 3.83], [3.48, 10.36, 9.49], [10.18, 10.41, 5.24], [4.59, 1.54, 5.74], [9.57, 2.44, 4.61], [0.07, 2.4, 1.79], [8.16, 8.25, 8.54], [7.26, 6.57, 3.7], [3.35, 3.75, 5.55], [4.62, 3.1, 2.86], [5.66, 5.1, 1.88], [5.79, 10.58, 2.11], [1.5, 6.13, 5.96], [3.03, 8.07, 0.23], [0.94, 10.8, 7.93]]}}, "density": {"method": "It's an input.", "g_per_cm3": 2.68}, "pressure": {"method": "The static pressure at that density, in r²SCAN+rVV10 by our DFT code.", "known_error": "It was within 1.5 GPa of VASP's in 19 films. It depends on the quench, and isn't a prediction of a deposited film's stress.", "gpa": -4.0}, "thermal_conductivity": {"method": "Calculated by the harmonic theory of Allen and Feldman, in r²SCAN+rVV10 without spin, by our plane-wave PAW DFT code. That relaxed the cell's atoms again at its volume, to 0.003 eV/Å, and found its force constants by perturbation theory, at 500 eV and the k-point (¼, ¼, ¼). They were interpolated to 4×4×4 wavevectors, with the long-ranged forces of the Born charges. A mode's diffusivity sums its couplings to the others by the heat flux, and we gave that sum's delta function a Gaussian's standard deviation of 1.7 meV, which is four spacings of the lower half of the modes. The modes have Bose–Einstein statistics, and the structure is frozen at every temperature. Anharmonicity, the long free paths of sound waves, any electrons' heat and a film's interfaces are left out.", "known_error": "It failed its check, and can read far too low. For 17 films of silicon nitride, silicon and carbon at room temperature, it gave a median 0.7 of the measured value, and 0.4 to 1.0 for eight in ten. It told them apart no better than one constant does. Hydrogenated silicon came out at a third of the measured value, and a bulk diamond-like carbon at under a tenth. Three carbon films read 0.8 to 1.5 at room temperature, and 0.4 to 0.9 at 100 K.", "cautions": ["Some of these results are doubtful; see the notes after them."], "at_300_k_w_per_m_k": 1.18, "along_x_y_and_z_at_300_k_w_per_m_k": [1.28, 1.15, 1.13], "by_temperature_w_per_m_k": {"100 K": 0.461, "150 K": 0.725, "200 K": 0.925, "250 K": 1.07, "300 K": 1.18, "400 K": 1.33, "500 K": 1.42, "600 K": 1.48}, "notes_on_the_results": {"cautions": ["In this cell, halving or doubling the Gaussian changes the value at 100 K by 19%."]}}, "dielectric_response": {"method": "Perturbation theory in r²SCAN+rVV10 by our DFT code, on a shifted 2×2×2 mesh, with the ions' part from the harmonic modes at Γ. One soft mode can dominate that part in a cell.", "known_error": "These weren't checked against measurements, and defect levels in a quenched cell's gap can inflate them. In 16 cells the electronic constant was a median 7% above that of a method in VASP, and the static one 11%.", "electronic_dielectric_constant": 4.67, "static_dielectric_constant": 8.62, "mean_born_charges_e": {"N": -2.54, "Si": 2.92}}, "run_times": ["r²SCAN+rVV10 relaxation, perturbation theory with a field and Allen–Feldman sums in our DFT code (101 atoms): 700 s on 16 vCPUs (AMD EPYC)."]}